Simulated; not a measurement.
{"reaction": "[Al(NCO)3]2 → 2 Al(NCO)3", "what": "Splitting the dimer of tris(isocyanato)aluminium, in the gas", "ligands": {"NCO": "isocyanato"}, "about": "Each species is calculated as one uncharged molecule in vacuum, in its lowest form found, whatever its form in a real solid, liquid or vapour. Molecules are chosen to fill series, and some have never been made.", "series": ["Splitting the dimer of M(NCO)3, in the gas", "Splitting the dimer of AlZ3, in the gas"], "method": {"program": "The DFT code, in Gaussian basis sets, with all electrons and scalar relativity (X2C).", "structures": "Shapes, conformers and spins were searched with the learned potential OrbMol-v2. The lowest few of each spin were then relaxed in PBE0-D3(BJ), which also gave the harmonic vibrations. That used x2c-TZVPPall on C and H, and the energies' basis on other atoms.", "energies": "Single points on those structures, each with a search for lower electronic states, in x2c-TZVPPall (quadruple zeta from K on) with added diffuse functions, and with no counterpoise correction. Open shells are unrestricted, and so is a singlet where that lowers it. Each species has the spin that is lowest in ωB97M-V, which is the main method. ωB97M(2) is a double hybrid.", "CCSD(T)": "On restricted Hartree–Fock orbitals, in x2c-TZVPPall, plus MP2's change on going to x2c-QZVPPall with added diffuse functions. Hf to Hg instead have cc-pwCVTZ-PP and cc-pwCVQZ-PP, with core potentials. The valence is correlated, with any shells just under it, and the rest is frozen. It isn't extrapolated to a complete basis.", "thermal_terms": "An ideal gas at 1 bar, of rigid rotors with PBE0-D3(BJ)'s unscaled harmonic vibrations. The entropy of modes under about 100 cm⁻¹ is damped by Grimme's formula. Only one conformer counts, so entropies and free energies of floppy molecules are rough. All the methods share these terms, and the spin–orbit shift.", "charges_and_bond_orders": "Intrinsic charges and spin populations come from the DFT code's own form of intrinsic atomic orbitals, and bond orders are Wiberg–Mayer indices in similar orbitals.", "spin_orbit_coupling": "Only degenerate radicals' first-order lowering is counted, from their PBE0 orbitals, or for a free atom from the DFT code's built-in PBE atom."}, "check_against_measurements": "This reaction counts as unchecked, as the check had too few cases like it. On 20 measured enthalpies of splitting dimers (halides of Li, Na, K, Al, Ga, In, Sn and Fe, and Al2Me6), ωB97M-V is off by a mean of 5 kJ/mol (3.1%), and passes the marks that were set beforehand.", "check_of_the_search": "Of 139 random reactions that were searched again, with 2.5 times the effort and other random starts, 0 of 263 species and 2 of 32 saddles came out over 4 kJ/mol lower. The largest fall in a barrier was 41 kJ/mol (13%). The reaction enthalpies moved by a mean of 0.1 kJ/mol (0.04%). That leaves out 1 whose repeat hadn't ended.", "products_less_reactants": {"enthalpy_at_298_K_kJ_per_mol": {"ωB97M-V": 191.1, "PBE0-D3(BJ)": 193.0, "r²SCAN-D4": 192.3, "ωB97M(2)": 195.6, "CCSD(T)": 197.6}, "agreement": "The 5 values agree on its sign. They span 7 kJ/mol, or 3% of ωB97M-V's.", "its_parts_kJ_per_mol": {"ωB97M-V electronic energy": 196.5, "spin–orbit shift": 0.0, "PBE0-D3(BJ) zero-point energy": -6.2, "heating to 298 K": 0.8}, "PBE0-D3(BJ)_entropy_at_298_K_J_per_mol_K": 199, "ωB97M-V_Gibbs_energy_at_1_bar_kJ_per_mol": {"298 K": 132, "500 K": 90, "700 K": 50}, "D3(BJ)_dispersion's_part_of_PBE0's_value_kJ_per_mol": 22.1}, "ceilings_on_the_rate": {"method": "A rough ceiling, as no path was searched: the equilibrium constant, times the rate at which the two products would rejoin if every collision of hard spheres 5 Å across did so, and at most kT/h. A barrier to rejoining, a change of spin or the need to line up makes the real rate lower, perhaps by powers of ten. It's the forward rate alone, in the high-pressure limit, so a small molecule at a reactor's pressure can be far slower, and a surface far faster. The rates aren't checked against measurements, and an error of 10 kJ/mol changes one 8-fold at 300 °C. The methods share their entropies, whose error can be tenfold too, and isn't in the spread.", "200 °C": {"log10_of_the_rate_per_s": {"ωB97M-V": -1.2, "PBE0-D3(BJ)": -1.5, "r²SCAN-D4": -1.4, "ωB97M(2)": -1.7, "CCSD(T)": -2.0}, "spread_across_methods_in_powers_of_ten": 0.7, "in_ωB97M-V": {"set_by": "the products' parting", "ΔH_kJ_per_mol": 189, "log10_of_the_prefactor_of_exp(−ΔH/RT)_per_s": 19.6}}, "300 °C": {"log10_of_the_rate_per_s": {"ωB97M-V": 2.4, "PBE0-D3(BJ)": 2.2, "r²SCAN-D4": 2.3, "ωB97M(2)": 2.0, "CCSD(T)": 1.8}, "spread_across_methods_in_powers_of_ten": 0.6, "in_ωB97M-V": {"set_by": "the products' parting", "ΔH_kJ_per_mol": 187, "log10_of_the_prefactor_of_exp(−ΔH/RT)_per_s": 19.5}}, "400 °C": {"log10_of_the_rate_per_s": {"ωB97M-V": 5.0, "PBE0-D3(BJ)": 4.8, "r²SCAN-D4": 4.9, "ωB97M(2)": 4.6, "CCSD(T)": 4.5}, "spread_across_methods_in_powers_of_ten": 0.5, "in_ωB97M-V": {"set_by": "the products' parting", "ΔH_kJ_per_mol": 186, "log10_of_the_prefactor_of_exp(−ΔH/RT)_per_s": 19.4}}}, "species": [{"species": "[Al(NCO)3]2", "name": "tris(isocyanato)aluminium dimer", "formula": "C6Al2N6O6", "spin": "singlet", "starts_relaxed": {"by the learned potential": 72, "by DFT, until clearly higher": 3}, "in_PBE0-D3(BJ)": {"bonds_to_the_centre": [{"ligand": "NCO", "count": 4, "distances_Å": {"Al–N": 1.756}, "bond_order": 0.74, "relaxed_force_constant_N_per_m": 386, "ligand's_intrinsic_charge_e": -0.49}, {"ligand": "NCO", "count": 2, "binds": "bridging", "distances_Å": {"Al–N": [1.926, 1.926]}, "sum_of_those_bonds'_orders": 0.86, "ligand's_intrinsic_charge_e": -0.38}], "angles_degrees": {"N–Al–N": [84, 112, 120]}, "distance_between_the_centres_Å": 2.855, "bond_order_between_the_centres": 0.05, "centre's_charge_e": {"intrinsic": 1.35, "Bader": 2.54}, "dipole_moment_D": 0.01, "highest_filled_level_eV": -8.91, "orbital_gap_eV": 7.33, "zero_point_energy_kJ_per_mol": 226.7, "entropy_at_298_K_J_per_mol_K": 648, "strongest_harmonic_infrared_bands_[cm⁻¹,km/mol]": [[555, 406], [678, 619], [2362, 2599], [2389, 4977], [2406, 2124]], "atoms_Å": "Al 0.000 0.000 0.000; O 1.491 -3.126 -2.221; C 1.057 -2.251 -1.587; N 0.609 -1.355 -0.935; O 0.934 -1.165 3.634; C 0.275 -0.850 2.748; N -0.424 -0.515 1.806; O 1.980 3.602 -0.188; C 1.409 2.589 -0.125; N 0.820 1.551 -0.057; Al -2.330 -0.320 1.617; O -4.304 -3.926 1.797; C -3.736 -2.911 1.738; N -3.150 -1.872 1.673; O -3.264 0.845 -2.017; C -2.606 0.530 -1.130; N -1.906 0.196 -0.189; O -3.829 2.799 3.843; C -3.392 1.926 3.207; N -2.940 1.034 2.553"}}, {"species": "Al(NCO)3", "name": "tris(isocyanato)aluminium", "formula": "C3AlN3O3", "spin": "singlet", "starts_relaxed": {"by the learned potential": 32, "by DFT, until clearly higher": 1}, "in_PBE0-D3(BJ)": {"bonds_to_the_centre": [{"ligand": "NCO", "count": 3, "distances_Å": {"Al–N": 1.743}, "bond_order": 0.77, "relaxed_force_constant_N_per_m": 414, "ligand's_intrinsic_charge_e": -0.48}], "angles_degrees": {"N–Al–N": [120]}, "centre's_charge_e": {"intrinsic": 1.44, "Bader": 2.53}, "dipole_moment_D": 0.05, "highest_filled_level_eV": -8.88, "orbital_gap_eV": 7.31, "zero_point_energy_kJ_per_mol": 110.2, "entropy_at_298_K_J_per_mol_K": 424, "strongest_harmonic_infrared_bands_[cm⁻¹,km/mol]": [[270, 71], [644, 87], [682, 594], [1523, 188], [2389, 5360]], "atoms_Å": "Al 0.000 0.000 0.000; O 3.100 0.298 -2.669; C 2.216 0.213 -1.918; N 1.307 0.126 -1.147; O 0.866 -1.132 3.845; C 0.600 -0.812 2.759; N 0.323 -0.483 1.643; O -3.823 0.861 -1.208; C -2.742 0.613 -0.858; N -1.631 0.357 -0.496"}}], "notes_on_the_results": {"remarks": ["The dimer is bridged by 2 NCO."]}, "run_times": ["search over shapes, conformers and spins, with the learned potential OrbMol-v2, 2 runs (10 to 20 atoms): 76 to 617 s each on 4 vCPUs (AMD EPYC).", "PBE0-D3(BJ) relaxations and vibrations, in the DFT code (20 atoms): 626 s on 16 vCPUs (AMD EPYC).", "single points in four functionals, with PBE0's charges and bond orders, in the DFT code (20 atoms): 133 s on 16 vCPUs (AMD EPYC).", "PBE0-D3(BJ) relaxations and vibrations, in the DFT code (10 atoms): 156 s on 4 vCPUs (AMD EPYC).", "single points in four functionals, with PBE0's charges and bond orders, in the DFT code (10 atoms): 60 s on 4 vCPUs (AMD EPYC).", "CCSD(T) in a triple-zeta basis, and MP2 in a quadruple-zeta one, in the DFT code (20 atoms): 45 s on one H200.", "CCSD(T) in a triple-zeta basis, and MP2 in a quadruple-zeta one, in the DFT code (10 atoms): 108 s on 16 vCPUs (AMD EPYC)."]}